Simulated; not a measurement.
{"formula": "Cs5Nb2S4Cl9", "space_group": "Immm", "property": "electronic permittivity and Born charges", "method": {"name": "HSE06 perturbation theory, with the ions held, on the structure from r²SCAN+rVV10", "program": "dft", "known_error": "In our tests of HSE06 on 19 crystals without moments, the electronic permittivity was typically 2% from the measured one, and at worst 35% too low."}, "notes": ["The indices and the reflectance, at normal incidence, hold well below the gap and above the vibrations, and the polarisability is by Clausius and Mossotti's relation. A single permittivity is a mean over directions, and the single index and the reflectance follow from the mean electronic permittivity. The principal indices are listed lowest first, and the birefringence is their spread.", "Tensors have x along a and y in the plane of a and b, and a Born tensor is that of the atom at its site's listed position, with a row for each direction of the field. An element's sites are numbered in the structure's order.", "The structure's stability wasn't tested in HSE06.", "The remaining notes are on the crystal's structure and ground state.", "The gap in r²SCAN+rVV10 is typically 20 to 30% too narrow, by our tests."], "structure": {"cell": {"a": 7.167, "b": 10.336, "c": 16.25}, "sites": [["Cs", "2a", 0, 0, 0], ["Cs", "8l", 0, 0.2798, 0.3369], ["Nb", "4j", 0.5, 0, 0.4106], ["S", "8n", 0.2475, 0.4029, 0], ["Cl", "2b", 0, 0.5, 0.5], ["Cl", "8l", 0, 0.254, 0.1295], ["Cl", "8m", 0.2596, 0, 0.2962]], "relaxed_in": "r²SCAN+rVV10", "starting_structure": "a calculated one from the Materials Project"}, "values": {"electronic_permittivity": 3.16, "refractive_index": 1.78, "principal_refractive_indices": [1.736, 1.771, 1.824], "birefringence": 0.088, "reflectance_below_the_gap": 0.078, "electronic_polarisability_Å3_per_formula_unit": 60.1, "electronic_permittivity_tensor": [[3.13, 0, 0], [0, 3.01, 0], [0, 0, 3.33]], "born_charges_e": [{"site": "Cs1", "mean": 1.38, "tensor": [[1.19, 0, 0], [0, 1.87, 0], [0, 0, 1.07]]}, {"site": "Cs2", "mean": 1.38, "tensor": [[1.35, 0, 0], [0, 1.33, -0.25], [0, -0.34, 1.46]]}, {"site": "Nb", "mean": 2.23, "tensor": [[2.01, 0, 0], [0, 2.21, 0], [0, 0, 2.46]]}, {"site": "S", "mean": -0.29, "tensor": [[-0.56, 0.84, 0], [0.26, -0.14, 0], [0, 0, -0.18]]}, {"site": "Cl1", "mean": -1.32, "tensor": [[-1.25, 0, 0], [0, -1.41, 0], [0, 0, -1.3]]}, {"site": "Cl2", "mean": -1.08, "tensor": [[-0.66, 0, 0], [0, -1.61, 0.31], [0, 0.45, -0.96]]}, {"site": "Cl3", "mean": -1.13, "tensor": [[-1.12, 0, -0.54], [0, -0.79, 0], [-0.66, 0, -1.49]]}]}, "ground_state": {"method": "r²SCAN+rVV10", "program": "dft", "energy_above_hull_meV_per_atom": 0, "magnetic_order": "none"}, "run_times": {"this_property": ["HSE06 single point (20 atoms, 16 k-points): 23 s on 16 vCPUs (AMD EPYC).", "HSE06 DFPT permittivity and Born charges with their ground state (20 atoms, 16 k-points, further k-points of its own for the field's response): 95 s on 32 vCPUs (AMD EPYC).", "Together these used 57 vCPU-minutes."]}}